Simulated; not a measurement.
{"material": "R-3m PtTe(0001) on P2₁/m MoTe₂(001)", "family": "joints between two conductors", "design": {"substrate": "MoTe2 P2_1/m", "film": "PtTe", "fit": 1}, "method": "One abrupt interface between two stoichiometric slabs in vacuum, at 0 K, with the film strained to the substrate. Indices are on the axes of each space group's standard setting. Each crystal was relaxed beforehand in r²SCAN+rVV10 in VASP. The learned potential PET-MAD ranked its faces and endings, and with D3 chose the arrangement, and but for magnetic metals and some other magnets set the film's thinning and inner displacements and each slab's far face, which DFT holds as they are. r²SCAN+rVV10 in our DFT code (PAW, 480 eV, dipole correction) relaxed up to 6 Å on each side of the interface, and the same atoms of each slab alone, for up to three pairs of endings. The values are those of the pair with the highest work of separation less the cost of its two cuts, which is the potential's less what the bare slabs gain in DFT.", "check_against_measurements": {"summary": "The works were compared with published values for 30 pairs. The 6 pairs of solid elements, whose values rest on estimated surface energies, were 0.27 J/m² off (root mean square), but the 24 of a metal on a carbide, nitride or boride, mostly measured as liquid drops and then raised by 28% (the median by which the solid metals' calculated surface energies exceed their liquids' measured surface tensions), were 1.3 J/m² too high on average, and their differences hardly beat predicting none (1.15 against 1.26 J/m²). The work functions of 41 faces, nearly all of elements, were 0.31 eV off, and 0.11 eV too low on average. Works between other compounds, and the distance, are unchecked. About a fifth of the library was added after this comparison: most of its magnets, ordered alloys and semimetals, every crystal of over 24 atoms, and those with Pr, Nd or a noble gas.", "properties": {"work of separation": {"bar": "missed, with an error in a change of 1.18 J/m², against a bar of 0.45 and 1.44 for predicting no change", "least_change_taken_as_resolved": "1.45 J/m²"}, "contact potential": {"bar": "missed, with an error in a change of 0.41 eV, against a bar of 0.30 and 0.82 for predicting no change", "least_change_taken_as_resolved": "0.45 eV"}}}, "warnings": ["Nothing tests how far the two crystals would react in time, or whether this interface could be grown. Other faces, endings or oxygen contents can give very different values."], "caution": "Some of these results are doubtful; see the notes after them.", "substrate": {"formula": "MoTe2", "space_group": "P2_1/m", "lattice_lengths_A": [6.331, 3.497, 14.167], "face": "(001)", "cells_in_the_ending": 1, "outer_planes_before_relaxing": "Te, Te at 0.6 Å, Mo₂ at 2.1 Å", "on_the_relaxed_bare_face": "each element's outermost atom lies at a depth of 0.0 Å for Te and 1.9 Å for Mo", "bare_work_function_eV": 4.76}, "film": {"formula": "PtTe", "space_group": "R-3m", "lattice_lengths_A": [3.96, 3.96, 20.328], "face": "(0001)", "cells_in_the_ending": 1, "outer_planes_before_relaxing": "Te, Pt at 1.2 Å, Pt at 2.7 Å", "on_the_relaxed_bare_face": "each element's outermost atom lies at a depth of 0.0 Å for Te and 1.3 Å for Pt", "note": "The lattice lengths are the unstrained crystal's, and the bare levels the strained film's.", "bare_work_function_eV": 4.72}, "fit": "10 cells of PtTe(0001) on 6 of MoTe₂(001), with [10-10] along [010], in 132.8 Å² and 152 atoms; the film is strained by +2.0% and −4.1% in the plane and +1.9% along its normal", "values": {"work_of_separation_J_per_m2": 0.37, "shortest_distance_across_A": 3.66, "contact_potential_eV": -0.04}, "standard_errors": {"contact_potential_eV": 0.01}, "definitions": {"work_of_separation_J_per_m2": "The energy to part the interface into two relaxed slabs, with the film still strained.", "shortest_distance_across_A": "The shortest distance between an atom of the substrate and one of the film.", "contact_potential_eV": "The film's work function less the substrate's, on the bare faces that join.", "standard_errors": "Rough allowances for tied endings, a field in a slab, charge in r²SCAN's bands or a semimetal's gap on the k-mesh. They aren't statistical, and leave out the method's own error."}, "search": ["the learned potential PET-MAD, with D3's dispersion, relaxed 32 placings of 2 pairs of endings, and has a work of separation of 0.45 J/m² for this one", "MoTe₂ ends, before relaxing and in one cell of its face, in Te, Te at 0.6 Å, Mo₂ at 2.1 Å", "PtTe ends, before relaxing and in one cell of its face, in Te, Pt at 1.2 Å, Pt at 2.7 Å"], "other_endings": ["in the same DFT with MoTe₂ ending in another arrangement of the same planes, which ranks 0.00 J/m² behind: contact potential −0.02 eV and work of separation 0.37 J/m², with a bare work function of 4.74 eV for MoTe₂ and Te–Te nearest across (its joined cell's furthest atom, of Te, moved 0.19 Å)", "another pair of endings ties with the first, in this ranking or in the potential's alone, so its values could have come first"], "bonding": "shortest distance across 3.66 Å (Te–Te, the film's atom first); contacts within 1.17 times their covalent radii and 0.7 Å of both atoms' shortest: none", "structure": {"cell_A": [[6.995, 0.0, 0.0], [0.0, 18.992, 0.0], [0.0, 0.0, 38.4]], "symbols": "Te Te Mo Mo Te Te Te Te Mo Mo Te Te Te Te Mo Mo Te Te Te Te Mo Mo Te Te Te Te Mo Mo Te Te Te Te Mo Mo Te Te Te Te Mo Mo Te Te Te Te Mo Mo Te Te Te Te Mo Mo Te Te Te Te Mo Mo Te Te Te Te Mo Mo Te Te Te Te Mo Mo Te Te Te Pt Pt Te Te Pt Pt Te Te Pt Pt Te Te Pt Pt Te Te Pt Pt Te Te Pt Pt Te Te Pt Pt Te Te Pt Pt Te Te Pt Pt Te Te Pt Pt Te Te Pt Pt Te Te Pt Pt Te Te Pt Pt Te Te Pt Pt Te Te Pt Pt Te Te Pt Pt Te Te Pt Pt Te Te Pt Pt Te Te Pt Pt Te Te Pt Pt Te", "substrate_atoms": 72, "positions_from_the_learned_potential_A": [[0.88, 5.04, 6.72], [2.63, 1.9, 7.29], [2.63, 4.38, 8.67], [0.87, 0.33, 8.87], [0.88, 2.8, 10.22], [2.62, 6.0, 10.82], [2.62, 3.3, 13.63], [0.88, 6.45, 14.26], [0.9, 3.98, 15.6], [2.6, 1.68, 15.79], [2.62, 5.56, 17.18], [0.89, 2.36, 17.76], [0.88, 11.37, 6.72], [2.63, 8.23, 7.29], [2.63, 10.71, 8.67], [0.87, 6.66, 8.87], [0.88, 9.13, 10.22], [2.62, 12.33, 10.82], [2.62, 9.64, 13.66], [0.87, 12.79, 14.27], [0.85, 10.31, 15.6], [2.61, 8.03, 15.81], [2.62, 11.87, 17.1], [0.86, 8.69, 17.75], [0.88, 17.7, 6.72], [2.63, 14.56, 7.29], [2.63, 17.04, 8.67], [0.87, 12.99, 8.87], [0.88, 15.46, 10.22], [2.62, 18.66, 10.82], [2.62, 15.97, 13.66], [0.86, 0.12, 14.26], [0.86, 16.64, 15.6], [2.63, 14.36, 15.8], [2.61, 18.2, 17.16], [0.86, 15.01, 17.74], [4.38, 5.04, 6.72], [6.12, 1.9, 7.29], [6.12, 4.38, 8.67], [4.37, 0.33, 8.87], [4.37, 2.8, 10.22], [6.12, 6.0, 10.82], [6.12, 3.31, 13.67], [4.36, 6.46, 14.27], [4.34, 3.98, 15.59], [6.13, 1.7, 15.81], [6.11, 5.53, 17.12], [4.35, 2.35, 17.74], [4.38, 11.37, 6.72], [6.12, 8.23, 7.29], [6.12, 10.71, 8.67], [4.37, 6.66, 8.87], [4.37, 9.13, 10.22], [6.12, 12.33, 10.82], [6.12, 9.63, 13.63], [4.37, 12.78, 14.26], [4.4, 10.31, 15.6], [6.13, 8.02, 15.79], [6.11, 11.88, 17.19], [4.38, 8.68, 17.74], [4.38, 17.7, 6.72], [6.12, 14.56, 7.29], [6.12, 17.04, 8.67], [4.37, 12.99, 8.87], [4.37, 15.46, 10.22], [6.12, 18.66, 10.82], [6.12, 15.97, 13.64], [4.38, 0.13, 14.27], [4.38, 16.64, 15.6], [6.11, 14.35, 15.8], [6.12, 18.22, 17.14], [4.38, 15.02, 17.76], [4.15, 2.32, 31.68], [2.91, 0.42, 30.41], [1.69, 2.32, 28.9], [0.46, 0.42, 27.62], [2.78, 0.42, 24.87], [1.53, 2.32, 23.59], [3.81, 2.33, 22.11], [2.6, 0.43, 20.81], [4.15, 6.12, 31.68], [2.91, 4.22, 30.41], [1.69, 6.12, 28.9], [0.46, 4.22, 27.62], [2.78, 4.22, 24.86], [1.55, 6.13, 23.59], [3.83, 6.1, 22.09], [2.59, 4.22, 20.8], [0.65, 4.22, 31.68], [6.41, 2.32, 30.41], [5.19, 4.22, 28.9], [3.96, 2.32, 27.62], [6.27, 2.32, 24.89], [5.05, 4.22, 23.59], [0.33, 4.24, 22.09], [6.08, 2.32, 20.88], [4.15, 9.92, 31.68], [2.91, 8.02, 30.41], [1.69, 9.92, 28.9], [0.46, 8.02, 27.62], [2.78, 8.02, 24.88], [1.55, 9.92, 23.59], [3.82, 9.92, 22.09], [2.59, 8.0, 20.86], [0.65, 8.02, 31.68], [6.41, 6.12, 30.41], [5.19, 8.02, 28.9], [3.96, 6.12, 27.62], [6.28, 6.12, 24.87], [5.03, 8.02, 23.59], [0.32, 8.03, 22.1], [6.09, 6.14, 20.81], [4.15, 13.72, 31.68], [2.91, 11.82, 30.41], [1.69, 13.72, 28.9], [0.46, 11.82, 27.62], [2.78, 11.82, 24.87], [1.55, 13.71, 23.6], [3.82, 13.72, 22.09], [2.59, 11.82, 20.81], [0.65, 11.82, 31.68], [6.41, 9.92, 30.41], [5.19, 11.82, 28.9], [3.96, 9.92, 27.62], [6.27, 9.92, 24.87], [5.05, 11.82, 23.58], [0.33, 11.82, 22.09], [6.09, 9.94, 20.82], [4.15, 17.51, 31.68], [2.91, 15.62, 30.41], [1.69, 17.51, 28.9], [0.46, 15.62, 27.62], [2.77, 15.61, 24.89], [1.55, 17.51, 23.59], [3.83, 17.54, 22.1], [2.58, 15.64, 20.87], [0.65, 15.61, 31.68], [6.41, 13.72, 30.41], [5.19, 15.62, 28.9], [3.96, 13.72, 27.62], [6.27, 13.72, 24.87], [5.03, 15.62, 23.59], [0.31, 15.61, 22.11], [6.09, 13.71, 20.83], [0.65, 0.42, 31.68], [6.41, 17.51, 30.41], [5.19, 0.42, 28.9], [3.96, 17.52, 27.62], [6.28, 17.51, 24.87], [5.05, 0.43, 23.6], [0.33, 0.41, 22.09], [6.09, 17.5, 20.81]], "relaxed_positions_A": [[0.88, 5.04, 6.72], [2.63, 1.9, 7.29], [2.63, 4.38, 8.67], [0.87, 0.33, 8.87], [0.88, 2.8, 10.22], [2.62, 6.0, 10.82], [2.61, 3.23, 13.67], [0.87, 6.37, 14.29], [0.88, 3.88, 15.62], [2.61, 1.59, 15.81], [2.62, 5.45, 17.18], [0.88, 2.23, 17.77], [0.88, 11.37, 6.72], [2.63, 8.23, 7.29], [2.63, 10.71, 8.67], [0.87, 6.66, 8.87], [0.88, 9.13, 10.22], [2.62, 12.33, 10.82], [2.62, 9.56, 13.68], [0.87, 12.7, 14.3], [0.86, 10.21, 15.62], [2.61, 7.93, 15.82], [2.62, 11.77, 17.16], [0.86, 8.56, 17.77], [0.88, 17.7, 6.72], [2.63, 14.56, 7.29], [2.63, 17.04, 8.67], [0.87, 12.99, 8.87], [0.88, 15.46, 10.22], [2.62, 18.66, 10.82], [2.62, 15.89, 13.68], [0.86, 0.04, 14.29], [0.86, 16.54, 15.62], [2.62, 14.26, 15.83], [2.62, 18.1, 17.19], [0.86, 14.89, 17.76], [4.38, 5.04, 6.72], [6.12, 1.9, 7.29], [6.12, 4.38, 8.67], [4.37, 0.33, 8.87], [4.37, 2.8, 10.22], [6.12, 6.0, 10.82], [6.11, 3.23, 13.68], [4.36, 6.37, 14.3], [4.35, 3.87, 15.62], [6.12, 1.6, 15.83], [6.11, 5.43, 17.17], [4.35, 2.23, 17.76], [4.38, 11.37, 6.72], [6.12, 8.23, 7.29], [6.12, 10.71, 8.67], [4.37, 6.66, 8.87], [4.37, 9.13, 10.22], [6.12, 12.33, 10.82], [6.11, 9.56, 13.68], [4.36, 12.7, 14.3], [4.37, 10.21, 15.62], [6.11, 7.92, 15.82], [6.11, 11.78, 17.2], [4.37, 8.55, 17.77], [4.38, 17.7, 6.72], [6.12, 14.56, 7.29], [6.12, 17.04, 8.67], [4.37, 12.99, 8.87], [4.37, 15.46, 10.22], [6.12, 18.66, 10.82], [6.11, 15.89, 13.67], [4.37, 0.04, 14.29], [4.37, 16.54, 15.62], [6.11, 14.25, 15.81], [6.12, 18.11, 17.17], [4.37, 14.9, 17.77], [4.24, 2.32, 31.69], [3.0, 0.42, 30.42], [1.79, 2.32, 28.91], [0.55, 0.42, 27.63], [2.77, 0.42, 24.95], [1.54, 2.32, 23.68], [3.83, 2.32, 22.2], [2.62, 0.43, 20.9], [4.24, 6.12, 31.69], [3.0, 4.22, 30.42], [1.79, 6.12, 28.91], [0.55, 4.22, 27.63], [2.78, 4.21, 24.95], [1.56, 6.12, 23.68], [3.86, 6.09, 22.18], [2.62, 4.2, 20.9], [0.74, 4.22, 31.69], [6.5, 2.32, 30.42], [5.29, 4.22, 28.91], [4.05, 2.32, 27.63], [6.28, 2.31, 24.98], [5.06, 4.21, 23.69], [0.36, 4.23, 22.17], [6.11, 2.32, 20.98], [4.24, 9.91, 31.69], [3.0, 8.02, 30.42], [1.79, 9.91, 28.91], [0.55, 8.02, 27.63], [2.78, 8.01, 24.98], [1.56, 9.91, 23.69], [3.85, 9.91, 22.18], [2.61, 8.0, 20.97], [0.74, 8.01, 31.69], [6.5, 6.12, 30.42], [5.29, 8.02, 28.91], [4.05, 6.12, 27.63], [6.28, 6.12, 24.96], [5.04, 8.01, 23.69], [0.34, 8.02, 22.2], [6.12, 6.13, 20.91], [4.24, 13.71, 31.69], [3.0, 11.81, 30.42], [1.79, 13.71, 28.91], [0.55, 11.82, 27.63], [2.78, 11.81, 24.96], [1.55, 13.71, 23.69], [3.85, 13.71, 22.19], [2.62, 11.82, 20.92], [0.74, 11.81, 31.69], [6.5, 9.91, 30.42], [5.29, 11.81, 28.91], [4.05, 9.92, 27.63], [6.27, 9.91, 24.96], [5.05, 11.81, 23.68], [0.36, 11.81, 22.18], [6.11, 9.92, 20.92], [4.24, 17.51, 31.69], [3.0, 15.61, 30.42], [1.79, 17.51, 28.91], [0.55, 15.61, 27.63], [2.78, 15.61, 24.97], [1.55, 17.5, 23.68], [3.86, 17.53, 22.18], [2.61, 15.62, 20.95], [0.74, 15.61, 31.69], [6.5, 13.71, 30.42], [5.29, 15.61, 28.91], [4.05, 13.71, 27.63], [6.27, 13.71, 24.96], [5.04, 15.62, 23.68], [0.34, 15.6, 22.19], [6.11, 13.7, 20.93], [0.74, 0.42, 31.69], [6.5, 17.51, 30.42], [5.29, 0.42, 28.91], [4.05, 17.51, 27.63], [6.28, 17.51, 24.96], [5.06, 0.42, 23.69], [0.36, 0.4, 22.18], [6.12, 17.5, 20.91]], "largest_force_eV_per_A": 0.037}, "notes_on_the_results": {"warnings": ["MoTe₂ has few states at its Fermi level, which its faces, strain or doping can therefore move, and it's calculated without spin–orbit coupling."]}, "run_times": ["structure search with the learned potential PET-MAD and D3 (152 atoms): 179 s on 16 vCPUs (AMD EPYC).", "r²SCAN+rVV10 relaxation of a slab in our DFT code, 5 runs (72 to 152 atoms): 150 to 1,183 s each on 16 vCPUs (Intel Xeon).", "r²SCAN+rVV10 single point of a slab in our DFT code, 2 runs (152 atoms): 369 to 491 s each on 60 vCPUs (Intel Xeon).", "r²SCAN+rVV10 single point of a slab in our DFT code, 3 runs (72 to 80 atoms): 201 to 381 s each on 16 vCPUs (Intel Xeon)."]}